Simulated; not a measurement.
{"step": "O–H → H on another O, sought towards the channel's middle, in a cell of charge +1", "site": "one of the stack's own O atoms", "place": "5.5 Å into the amorphous HfO₂ from interface 2, amorphous In₂O₃ over amorphous HfO₂", "stack": "amorphous HfO₂ on amorphous In₂O₃", "series": ["a proton's hop in amorphous HfO₂, towards the channel's middle, in a stack of amorphous HfO₂ on amorphous In₂O₃, by its depth at interface 2, amorphous In₂O₃ over amorphous HfO₂"], "model": "The clean cell has 250 atoms and is 11.0 × 11.0 Å in the plane. It repeats 14 Å of amorphous In₂O₃ and 12 Å of amorphous HfO₂, with no vacuum. The periodic stack has 14 Å of amorphous In₂O₃ and 12 Å of amorphous HfO₂, with two abrupt interfaces and no hydrogen. Both glasses were melted and quenched together, with walls to keep their cations from mixing, on the learned potential NEP89, and then annealed on the learned potential PET-MAD, while a restraint kept the layers from polarising along the normal. This one was chosen from 8 that r²SCAN relaxed, by their energies, gaps, built-in fields and odd coordinations. r²SCAN aged it by keeping whichever of 420 local disturbances lowered it without ordering the glass further, and relaxed its atoms and its period at a fixed area. It is one model of many possible local structures.", "method": "Plane-wave PAW DFT in our DFT code, with waves that fade out about a cutoff of 510 eV and end at 561, the one k-point (¼, ¼, ¼) and 0.01 eV of Gaussian smearing. A model of springs sketched routes for this step, with its possible partners and the sides from which they meet. A learned potential followed those, and proposed 3 routes. The meta-GGA r²SCAN took a single point at each one's top, and relaxed the ends of each, with all atoms free in a fixed lattice. It ran a climbing-image nudged elastic band of five inner images on 2 of them, and the one with about the lowest top is given, with a preference for the named bonds and for low ends. The screened hybrid HSE06 then relaxed that route's ends and band again. The values in the double range-separated hybrid HISS are single points on HSE06's structures. A charge's periodic images are removed by this study's own solution of Komsa and Pasquarello's model for layered dielectrics. A band edge is the bulk's in the same functional, lined up by the potential in its layer. Every functional's start, top and end were solved with a search for lower electronic states. This is one step at one site of one model, and another mechanism can be lower. The energies have no vibrations, tunnelling or temperature.", "known_errors": "Against 10 measured activation energies of H₂'s reaction with dangling bonds and of the H's loss, with zero-point terms, HSE06 was 0.35 eV off on average (16% of their size). That missed our marks, but beat predicting no change between like cases. The others' mean misses were: HISS 0.36 eV (17%), r²SCAN 0.39 eV (18%). At the Si and Ge of a channel, its barriers counted from H₂ in the gas were on average 0.33 eV too low (21%), and its energies to free an H atom 0.48 eV too high (18%). Some of the measured barriers count from H₂ dissolved in the oxide, which could move that first error by 0.1 eV (6%) either way. Those are all in Si, SiGe, SiC or SiO₂, and no other material's, passivant's or step's energy was checked. In 162 cases drawn at random, a wider search from another seed found a top over 0.1 eV lower in r²SCAN for 11, by up to 1.05 eV (65% of its barrier). In 124 cases, VASP's r²SCAN barrier on the same structures differed by 0.01 eV on average (0.9%).", "notes": ["In r²SCAN another route's start, with the reactants placed otherwise, lies 0.50 eV under this one's, so the barrier from there is that much higher."], "conventions": "The reaction energy is the end's less the start's. Each is this route's own local minimum, with the reactants or the products side by side, and their lowest form can lie well under it. Atoms keep their numbers in the clean stack, but for added ones and the site's own H, which follow those, and z runs across the layers. Each near atom is given in one periodic image, so a bond may cross the cell's edge. An IAO charge is an atom's charge in our DFT code's intrinsic atomic orbitals. This thin cell's gap is wider than the bulk's, so it can hold a carrier on atoms that it would leave in a thick layer.", "bonds_in_HSE06": {"broken": ["Hf132–H251", "Hf136–O198", "O187–H251"], "formed": ["O198–H251"]}, "barrier_eV": {"HSE06": 0.31, "HISS": 0.33, "r²SCAN": 0.31}, "reverse_barrier_eV": {"HSE06": 0.12, "HISS": 0.15, "r²SCAN": 0.11}, "reaction_energy_eV": {"HSE06": 0.18, "HISS": 0.18, "r²SCAN": 0.2}, "agreement_of_the_functionals": {"spread_of_the_barrier": "0.02 eV, or 6% of HSE06's barrier", "all_give_the_reaction_energy_one_sign": true}, "paths": {"HSE06": {"distance_along_it_angstrom": [0.0, 0.32, 0.61, 0.95, 1.27, 1.53, 1.76], "uncorrected_energy_eV": [0.0, 0.01, 0.03, 0.12, 0.31, 0.21, 0.18], "lengths_angstrom": {"Hf132–H251": [2.34, 2.46, 2.56, 2.67, 2.81, 2.94, 3.01], "Hf136–O198": [2.35, 2.4, 2.47, 2.63, 2.81, 2.85, 2.87], "O187–H251": [0.97, 0.97, 0.98, 1.01, 1.23, 1.53, 1.66], "O198–H251": [2.18, 1.96, 1.77, 1.54, 1.18, 1.01, 0.99]}}, "r²SCAN": {"distance_along_it_angstrom": [0.0, 0.28, 0.62, 0.92, 1.25, 1.5, 1.72], "uncorrected_energy_eV": [0.0, 0.01, 0.03, 0.12, 0.31, 0.22, 0.19], "lengths_angstrom": {"Hf132–H251": [2.35, 2.43, 2.58, 2.68, 2.83, 2.96, 3.03], "Hf136–O198": [2.34, 2.39, 2.45, 2.6, 2.79, 2.83, 2.84], "O187–H251": [0.98, 0.97, 0.98, 1.01, 1.25, 1.54, 1.68], "O198–H251": [2.17, 2.01, 1.78, 1.55, 1.19, 1.02, 0.99]}}}, "hydrogen's_vibrations_in_r²SCAN": {"moving_atoms_with_all_others_held": ["H251"], "harmonic_modes_per_cm": {"start": [675, 968, 3398], "top": ["574i", 1271, 1590], "end": [867, 1121, 3034]}, "zero_point_energy_to_add_eV": {"barrier": {"H": -0.135, "D": -0.096}, "reverse_barrier": {"H": -0.134, "D": -0.095}, "reaction_energy": {"H": -0.001, "D": -0.001}}}, "rates": {"about": "Estimates as (kT/h) exp(−barrier/kT), with any zero-point term above, and with no entropy or tunnelling. They are for atoms that already lie as at that end, so the supply of a reactant isn't in them. A barrier under 0.15 eV has none, nor has a path with no top between its ends, or an end that is held or that lies over a dip. The isotope ratio is from the harmonic partition functions of the modes above. An error of 0.1 eV is a factor of 18 at 125 °C, and of 6 at 400 °C.", "forward at 125 °C": {"log10_per_second": {"HSE06": 10.7, "HISS": 10.5, "r²SCAN": 10.7}, "spread_in_decades": 0.2, "rate_over_that_with_D_for_every_moving_H": 3.6}, "forward at 400 °C": {"log10_per_second": {"HSE06": 11.8, "HISS": 11.7, "r²SCAN": 11.8}, "spread_in_decades": 0.1, "rate_over_that_with_D_for_every_moving_H": 2.3}}, "electrons_in_HSE06": {"gap of amorphous In₂O₃, eV": 2.04, "start": {"iao_charges": {"H251": 0.36, "O187": -0.76, "O198": -0.8}}, "top": {"iao_charges": {"H251": 0.35, "O187": -0.79, "O198": -0.79}}, "end": {"iao_charges": {"H251": 0.36, "O187": -0.81, "O198": -0.75}}}, "ends_in_HSE06": {"start": [{"atom": "H251", "bonds_angstrom": {"O187": 0.974, "Hf132": 2.341}, "bond_angles_degrees": [80.5]}, {"atom": "O187", "bonds_angstrom": {"H251": 0.974, "Hf162": 2.181, "Hf135": 2.43, "Hf157": 2.78}, "bond_angles_degrees": [85.8, 92.3, 93.2, 98.8, 124.6, 166.7]}, {"atom": "O198", "bonds_angstrom": {"Hf133": 2.131, "Hf135": 2.151, "Hf160": 2.242, "Hf136": 2.351}, "bond_angles_degrees": [95.0, 95.9, 103.2, 104.3, 108.3, 140.3]}], "end": [{"atom": "H251", "bonds_angstrom": {"O198": 0.99}}, {"atom": "O187", "bonds_angstrom": {"Hf162": 2.065, "Hf132": 2.246, "Hf157": 2.396, "Hf135": 2.519}, "bond_angles_degrees": [87.9, 99.5, 100.2, 103.7, 122.0, 132.2]}, {"atom": "O198", "bonds_angstrom": {"H251": 0.99, "Hf133": 2.185, "Hf135": 2.237, "Hf160": 2.312}, "bond_angles_degrees": [79.8, 89.6, 103.6, 109.8, 112.4, 146.6]}]}, "near_atoms_in_HSE06_angstrom": {"start": {"H251": [0.19, -0.17, -0.73], "O198": [-1.27, 0.17, 0.85], "O187": [1.07, -0.37, -0.37], "Hf135": [0.13, -1.21, 1.7], "O210": [-0.23, 1.61, -1.53], "Hf162": [1.81, 1.66, -0.66], "O171": [-0.82, -0.63, -2.13], "Hf133": [-2.15, 0.67, -1.03], "O238": [-0.35, -2.55, 0.05], "O214": [0.82, 2.44, 0.89], "Hf132": [0.6, -2.2, -1.82], "O199": [0.65, 0.52, 2.7], "Hf160": [-1.04, 2.14, 1.89], "O105": [3.01, 0.55, 0.83], "O249": [-2.06, 2.62, 0.04], "O178": [1.94, -2.26, 1.58], "O118": [-1.53, -1.71, 2.68], "O200": [-3.75, 0.19, 0.18], "O119": [2.63, -2.47, -1.18], "Hf157": [3.44, -1.56, 0.47], "Hf136": [-3.12, -0.52, 2.13], "O196": [-2.63, 1.35, 2.85]}, "top, those over 0.1 Å from the start": {"H251": [0.0, 0.0, 0.0], "O198": [-0.97, 0.22, 0.64], "Hf135": [0.19, -1.31, 1.75], "Hf162": [1.8, 1.52, -0.68], "O171": [-0.86, -0.59, -2.23], "Hf132": [0.59, -2.09, -1.79], "O200": [-3.58, 0.09, 0.22], "Hf136": [-3.17, -0.6, 2.19], "O196": [-2.54, 1.28, 2.76]}, "end, those over 0.1 Å from the start": {"H251": [-0.15, 0.16, 0.04], "O198": [-0.95, 0.23, 0.62], "O187": [1.31, -0.51, -0.38], "Hf135": [0.22, -1.32, 1.74], "Hf162": [1.82, 1.47, -0.67], "Hf133": [-2.15, 0.68, -1.14], "O105": [3.05, 0.58, 0.96], "O178": [1.98, -2.38, 1.6], "O118": [-1.53, -1.65, 2.58], "O200": [-3.55, 0.07, 0.23], "Hf157": [3.35, -1.52, 0.4], "Hf136": [-3.18, -0.61, 2.21], "O196": [-2.51, 1.27, 2.74]}}, "other_routes_in_r²SCAN": ["Its end relaxed to the start's bonds, or most of the way.", "Its top lies 0.23 eV over the given one's."], "run_times": ["r²SCAN relaxation in our DFT code (250 atoms): 114 s on 16 vCPUs (AMD EPYC).", "r²SCAN single point with a search for lower states in our DFT code, 4 runs (250 to 251 atoms): 163 to 387 s each on 32 vCPUs (AMD EPYC, Intel Xeon).", "sketches of the reaction's routes from a model of springs: 5 s on 2 vCPUs (AMD EPYC).", "searches for saddles and their ends with a learned potential, and not DFT (251 atoms): 14 s on one shared H100.", "r²SCAN single point in our DFT code, 3 runs (251 atoms): 77 to 109 s each on 16 vCPUs (AMD EPYC, Intel Xeon).", "r²SCAN relaxation of a reaction's end in our DFT code, 6 runs (251 atoms): 224 to 633 s each on 16 vCPUs (AMD EPYC).", "r²SCAN elastic band in our DFT code, 2 runs (251 atoms): 651 to 1,056 s each on 32 vCPUs (AMD EPYC).", "HSE06 relaxation in our DFT code (250 atoms): 29 s on one H200.", "HSE06 single point with a search for lower states in our DFT code, 4 runs (250 to 251 atoms): 55 to 65 s each on one H200.", "HSE06 relaxation of a reaction's end in our DFT code, 2 runs (251 atoms): 22 to 30 s each on one H200.", "HSE06 elastic band in our DFT code (251 atoms): 105 s on one H200.", "HISS single point with a search for lower states in our DFT code, 4 runs (250 to 251 atoms): 76 to 92 s each on one H200.", "r²SCAN displacements of hydrogen in our DFT code, 3 runs (251 atoms): 331 to 377 s each on 16 vCPUs (AMD EPYC)."]}